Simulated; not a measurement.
{"formula": "Y5Zr", "space_group": "Cm", "property": "relaxed structure and formation energy", "method": {"name": "r²SCAN", "program": "dft", "known_error": "On alloys and other crystals with few anions or none in our tests, it missed measured formation enthalpies by 0.05 eV per atom and volumes by 1.5% on average. Its competing phases and elements may have used any of our builds. Put on one zero, their energies agreed within 0.13 meV per atom in nine of ten, but about one magnetic run in fifty ended in another state."}, "notes": ["A learned potential took the relaxation's first steps, and DFT finished it. No distortion of lower symmetry was looked for, except any that an order of spins or orbitals brings, so the crystal may be unstable against one.", "The hull is built from a list of measured and predicted phases of these elements, in the same method. Most of those were relaxed by a learned potential and then loosely by DFT, which in a few left the potential's cell as it was.", "In our tests the cohesive energies of 22 transition metals missed by 0.4 eV per atom on average, and a compound carries its elements' errors in proportion.", "The states at the Fermi level are averaged over about 0.1 eV.", "A label such as Y1 counts that element's sites, in the structure's order.", "The formation energy is relative to hcp Y (ferromagnetic in r²SCAN, unlike the real metal; the moments lower that metal by about 40 meV per Y atom) and ω-Zr (lower in r²SCAN than its usual form).", "Our list of phases has no other structure of this formula, so none was compared.", "r²SCAN can give a metal moments that are too large, or that the real one lacks, and can choose the wrong order."], "structure": {"cell": {"a": 12.944, "b": 3.584, "c": 8.402, "beta": 104.09}, "sites": [["Y", "2a", 0, 0, 0], ["Y", "2a", 0.0619, 0, 0.5771], ["Y", "2a", 0.3322, 0, 0.646], ["Y", "2a", 0.3759, 0, 0.2655], ["Y", "2a", 0.7193, 0, 0.9306], ["Zr", "2a", 0.6655, 0, 0.3158]], "relaxed_in": "r²SCAN", "before_relaxation": {"source": "a calculated one from the Alexandria database", "space_group": "Cm", "cell": {"a": 12.826, "b": 3.56, "c": 8.306, "beta": 103}, "sites": [["Y", "2a", 0, 0, 0], ["Y", "2a", 0.0533, 0, 0.5877], ["Y", "2a", 0.3215, 0, 0.6473], ["Y", "2a", 0.3759, 0, 0.2684], ["Y", "2a", 0.7154, 0, 0.9401], ["Zr", "2a", 0.6606, 0, 0.3207]]}}, "values": {"formation_energy_eV_per_atom": 0.069, "energy_above_hull_meV_per_atom": 69, "cohesive_energy_eV_per_atom": 4.31, "band_gap_eV": 0.0, "states_at_fermi_level_per_eV_per_atom": 0.88, "unenhanced_sommerfeld_coefficient_mJ_per_K2_per_mol_of_atoms": 2.08, "density_g_per_cm3": 4.71, "volume_Å3_per_atom": 31.5, "magnetic_order": "antiferromagnetic", "kind_of_order_is_decided_in_this_method": true, "net_moment_μB_per_formula_unit": 0.0, "dimensions_of_bonding": 3, "is_polar": true, "nearest_neighbours_Å": {"Y–Zr": 3.36, "Y–Y": 3.38}, "neighbours": {"Y1": "2 Zr at 3.47 Å and 10 Y at 3.52 to 3.83 Å [anticuboctahedron]", "Y2": "2 Zr at 3.36 Å and 10 Y at 3.41 to 3.83 Å [anticuboctahedron]", "Y3": "10 Y at 3.38 to 3.69 Å and 2 Zr at 3.56 Å [anticuboctahedron]", "Y4": "3 Zr (2 at 3.37 and 1 at 3.67 Å) and 9 Y at 3.38 to 3.58 Å [anticuboctahedron]", "Y5": "1 Zr at 3.47 Å and 11 Y at 3.52 to 3.64 Å [anticuboctahedron]", "Zr": "10 Y at 3.36 to 3.67 Å and 2 Zr at 3.58 Å [anticuboctahedron]"}, "lowest_mixture_of_other_formulas": [{"formula": "Y", "share_of_atoms": 0.833}, {"formula": "Zr", "share_of_atoms": 0.167}], "energy_above_that_mixture_meV_per_atom": 69}, "notes_on_the_results": {"notes": ["The relaxed crystal is itself among the listed phases, one from Alexandria."]}, "run_times": {"relaxation_and_ground_state": ["The learned potential PET-MAD, first guess at the structure, which DFT may not use (6 atoms): 16 s on 4 vCPUs (AMD EPYC).", "r²SCAN single point, 40 runs: from 9 s (6 atoms, 200 k-points, light settings) to 6.1 min (12 atoms, 96 k-points, spin-polarised, light settings) on 4 vCPUs, summing to 65 min.", "r²SCAN single point, 5 runs (spin-polarised): from 17 s (12 atoms, 100 k-points, light settings) to 41 s (12 atoms, 96 k-points, light settings) on 16 vCPUs, summing to 2.5 min.", "r²SCAN relaxation, 3 runs (spin-polarised): from 67 s (6 atoms, 200 k-points, 4 steps) to 11 min (12 atoms, 108 k-points, 12 steps) on 4 vCPUs (Intel Xeon), summing to 14 min.", "r²SCAN single point with band energies (12 atoms, 240 k-points, bands at 184 k-points, spin-polarised): 80 s on 16 vCPUs (AMD EPYC).", "Together these used 6.3 vCPU-hours."]}}